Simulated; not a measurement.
{"material": "amorphous Si₇₈La₁₆B₆ oxynitride with 44% N", "family": "silicate glasses and oxynitrides", "design": {"base": "Si", "second": "B", "second_percent": 6, "third": "La", "third_percent": 16, "fourth": null, "fourth_percent": 0, "nitrogen": 44}, "nominal_atomic_percent": {"B": 2.35, "La": 6.28, "N": 26.74, "O": 34.03, "Si": 30.6}, "method": "One cell of this glass, which learned potentials quenched from the melt and DFT then relaxed. One cell's values scatter about the glass's. Springs kept the hot anions from pairing. So fast a quench leaves more disorder than a real glass has, and the composition may really crystallise or unmix. VASP then calculated the cells in r²SCAN+rVV10 at one k-point, without spin. A learned potential proposes how the ions follow a strain or a field, and directions in which it slides are pinned. That can leave one cell's modulus a fifth too high. The moduli are Voigt's averages, an upper bound. Neighbours are counted within 1.32 times the cation's usual distance to its three nearest anions, and their means are over the cations. The mean bond length averages each kind of bond's median. The formation energy is from the elements' crystals and molecules, with no correction. The electrons' responses are plain r²SCAN's. The spectrum is of independent electrons on a finer mesh, with the empty bands raised by HSE06's shift. Tauc's line is fitted where α is 30,000 to 200,000 per cm, and no gap is given where it ends well below the cells' lowest transitions. The index is at 633 nm, from ε∞ in a finite field, with that spectrum's dispersion.", "check_against_measurements": {"summary": "Against measurements on dense films and bulk glasses of oxides and oxynitrides, this method's mean error, and its root-mean-square error in a change, were: density 1% low and 5% (45 cases); Young's modulus 18% low and 21% (29 cases); index 1% high and 3% (34 cases); dielectric constant κ 3% low and 37% (76 cases); Tauc gap 13% low and 23% (31 cases, and 1 with no value). Over amorphous materials of all sorts, they were 1% high and 2% for 50 bond lengths, and 1% high and 13% for 53 coordination numbers. No formation energy or thermal conductivity was compared.", "properties": {"density": {"bar": "met", "least_change_taken_as_resolved": "12%"}, "Young's modulus": {"bar": "missed, with an error in a change of 21% (23% among films), against a bar of 11% and 64% for predicting no change", "least_change_taken_as_resolved": "26%"}, "refractive index": {"bar": "missed, with an error in a change of 4.1% among films, against a bar of 3.5% and 19% for predicting no change", "least_change_taken_as_resolved": "7%"}, "dielectric constant κ": {"bar": "missed, with an error in a change of 37% (45% among films), against a bar of 15% and 90% for predicting no change", "least_change_taken_as_resolved": "45%"}, "Tauc gap": {"bar": "missed, with an error in a change of 23%, against a bar of 9% and 39% for predicting no change", "least_change_taken_as_resolved": "26%"}, "mean bond length": {"bar": "missed, with an error in a change of 2.7% among films, against a bar of 2% and 22% for predicting no change", "least_change_taken_as_resolved": "4%"}, "mean coordination number": {"bar": "missed, with an error in a change of 13% (15% among films), against a bar of 10% and 69% for predicting no change", "least_change_taken_as_resolved": "17%"}}}, "atoms_in_the_cell": {"B": 2, "La": 7, "N": 27, "O": 35, "Si": 31}, "density_g_per_cm3": 3.323, "youngs_modulus_gpa": 103.818, "mean_coordination": 4.3, "mean_bond_length_angstrom": 1.902, "formation_energy_ev_per_atom": -2.158, "bulk_modulus_gpa": 68.908, "shear_modulus_gpa": 41.564, "hse06_gap_between_levels_at_gamma_ev": 0.299, "failures": ["It gave no response to a field. Its gap in r²SCAN is under 0.25 eV, which is too narrow for a finite field."], "structure_from_the_learned_potential": {"cubic_cell_side_angstrom": 11.194, "positions_angstrom": {"B": [[8.316, 7.846, 4.646], [5.935, 10.136, 3.912]], "La": [[1.784, 6.292, 1.57], [0.649, 8.205, 4.752], [10.943, 0.397, 9.034], [0.157, 7.086, 8.164], [7.396, 10.471, 9.248], [7.649, 1.247, 1.527], [5.782, 6.04, 3.829]], "N": [[9.826, 8.506, 0.842], [2.18, 4.944, 3.877], [8.324, 4.167, 10.841], [1.929, 6.712, 6.347], [9.05, 6.843, 9.804], [6.452, 6.016, 9.1], [4.785, 3.809, 4.031], [7.917, 6.494, 4.761], [3.464, 3.396, 8.907], [3.261, 10.859, 2.19], [9.852, 10.703, 4.839], [2.714, 2.295, 2.67], [8.733, 6.321, 1.152], [7.197, 8.731, 0.019], [5.443, 1.891, 2.139], [3.865, 6.347, 8.369], [4.716, 9.594, 4.265], [4.277, 5.525, 10.659], [9.594, 10.913, 2.354], [6.323, 5.047, 1.557], [1.636, 5.504, 9.617], [8.701, 3.655, 2.266], [3.475, 1.541, 0.006], [8.024, 5.586, 7.321], [7.053, 10.555, 3.378], [8.925, 8.284, 3.379], [8.126, 9.053, 5.436]], "O": [[4.873, 8.15, 10.253], [2.748, 10.128, 10.718], [10.004, 2.04, 3.889], [9.154, 10.828, 10.81], [1.183, 2.919, 10.385], [0.648, 9.26, 9.268], [2.799, 4.071, 6.413], [0.377, 10.503, 0.35], [0.863, 0.364, 3.378], [7.192, 1.612, 10.515], [5.371, 1.349, 4.944], [10.944, 5.024, 0.242], [4.15, 6.144, 5.579], [10.336, 6.301, 6.142], [9.495, 2.063, 9.38], [7.248, 3.267, 8.542], [7.624, 8.421, 8.253], [9.041, 4.111, 5.16], [1.49, 7.958, 0.22], [2.85, 0.963, 4.901], [9.041, 10.804, 7.589], [2.308, 9.561, 5.493], [1.995, 1.027, 8.852], [4.296, 8.467, 6.814], [11.081, 6.862, 2.8], [4.333, 11.009, 6.674], [4.885, 8.711, 1.758], [4.126, 6.282, 2.096], [3.711, 3.983, 1.434], [2.499, 8.288, 3.038], [7.35, 2.42, 4.029], [5.196, 10.563, 0.08], [10.674, 8.954, 6.723], [10.401, 4.686, 9.163], [5.389, 4.167, 7.138]], "Si": [[8.909, 5.612, 5.826], [3.201, 5.08, 9.366], [9.71, 7.389, 2.159], [9.535, 5.299, 10.51], [5.0, 6.672, 9.608], [8.611, 9.931, 3.824], [3.723, 9.277, 2.791], [0.543, 4.389, 10.105], [2.573, 2.169, 9.786], [3.964, 2.308, 1.458], [5.589, 8.952, 0.307], [3.639, 11.073, 0.45], [2.602, 5.379, 5.436], [7.934, 4.731, 1.267], [3.554, 7.033, 6.872], [2.421, 0.779, 3.323], [3.251, 3.792, 3.333], [10.468, 0.516, 3.629], [8.12, 2.77, 9.827], [8.819, 3.188, 3.846], [4.79, 5.254, 1.041], [3.981, 3.296, 7.237], [10.023, 10.186, 0.851], [8.511, 7.715, 0.054], [7.826, 6.864, 8.515], [4.097, 1.254, 5.929], [3.842, 9.688, 5.834], [6.707, 4.675, 7.983], [9.383, 9.851, 6.304], [1.311, 9.363, 10.733], [5.729, 2.424, 3.757]]}}, "structure_relaxed_by_dft": {"cubic_cell_side_angstrom": 11.188, "positions_angstrom": {"B": [[8.298, 7.878, 4.655], [5.943, 10.145, 3.909]], "La": [[1.768, 6.271, 1.586], [0.692, 8.207, 4.774], [10.955, 0.39, 8.93], [0.253, 7.117, 8.204], [7.359, 10.503, 9.242], [7.592, 1.365, 1.473], [5.725, 6.018, 3.804]], "N": [[9.787, 8.527, 0.859], [2.148, 4.96, 3.882], [8.312, 4.15, 10.812], [1.942, 6.721, 6.359], [9.069, 6.816, 9.797], [6.453, 6.063, 9.035], [4.727, 3.797, 4.043], [7.912, 6.523, 4.859], [3.45, 3.372, 8.902], [3.241, 10.823, 2.208], [9.668, 10.627, 4.775], [2.658, 2.27, 2.678], [8.645, 6.363, 1.213], [7.197, 8.724, 11.129], [5.415, 1.88, 2.159], [3.845, 6.34, 8.38], [4.744, 9.579, 4.285], [4.345, 5.47, 10.634], [9.596, 10.94, 2.29], [6.315, 4.91, 1.572], [1.668, 5.504, 9.719], [8.736, 3.699, 2.267], [3.474, 1.521, 0.017], [8.063, 5.565, 7.322], [7.042, 10.58, 3.338], [8.819, 8.327, 3.382], [8.087, 8.872, 5.65]], "O": [[4.837, 8.136, 10.272], [2.789, 10.094, 10.713], [9.973, 2.024, 3.903], [9.167, 10.83, 10.736], [1.192, 2.893, 10.408], [0.651, 9.252, 9.298], [2.765, 4.06, 6.414], [0.403, 10.523, 0.365], [0.838, 0.298, 3.488], [7.162, 1.602, 10.449], [5.409, 1.342, 4.957], [10.886, 5.0, 0.219], [4.149, 6.127, 5.573], [10.365, 6.375, 6.163], [9.49, 2.07, 9.332], [7.234, 3.279, 8.502], [7.717, 8.416, 8.152], [9.121, 4.163, 5.133], [1.462, 7.984, 0.298], [2.875, 0.952, 4.912], [8.972, 10.85, 7.552], [2.335, 9.575, 5.529], [1.995, 1.004, 8.85], [4.333, 8.444, 6.823], [11.026, 6.894, 2.826], [4.371, 11.002, 6.7], [4.923, 8.702, 1.774], [4.158, 6.264, 2.063], [3.672, 3.964, 1.431], [2.551, 8.232, 3.088], [7.327, 2.548, 4.021], [5.22, 10.562, 0.098], [10.715, 9.06, 6.747], [10.455, 4.65, 9.098], [5.374, 4.187, 7.115]], "Si": [[8.98, 5.621, 5.866], [3.214, 5.053, 9.381], [9.657, 7.411, 2.177], [9.542, 5.237, 10.394], [4.992, 6.672, 9.603], [8.634, 10.027, 3.481], [3.748, 9.254, 2.811], [0.567, 4.364, 10.118], [2.578, 2.142, 9.794], [3.923, 2.295, 1.474], [5.593, 8.943, 0.301], [3.651, 11.055, 0.468], [2.578, 5.373, 5.446], [7.94, 4.753, 1.245], [3.569, 7.019, 6.876], [2.406, 0.746, 3.347], [3.181, 3.762, 3.371], [10.44, 0.502, 3.662], [8.109, 2.759, 9.769], [8.832, 3.217, 3.848], [4.788, 5.186, 1.03], [3.966, 3.293, 7.232], [10.032, 10.198, 0.772], [8.507, 7.694, 0.048], [7.866, 6.863, 8.501], [4.122, 1.253, 5.945], [3.876, 9.68, 5.86], [6.689, 4.692, 7.954], [9.361, 9.845, 6.329], [1.336, 9.374, 10.758], [5.698, 2.436, 3.77]]}}, "run_times": ["melt and quench on the learned potential PET-MAD-S 1.6, 6 runs (97 to 102 atoms): 4,440 to 7,670 s each on 4 vCPUs (AMD EPYC, Intel Xeon).", "r²SCAN+rVV10 relaxation in VASP, 6 runs (97 to 102 atoms): 271 to 3,839 s each on 16 vCPUs (AMD EPYC, Intel Xeon).", "r²SCAN response to a field in VASP, 3 runs (97 to 102 atoms): 876 to 1,918 s each on 16 vCPUs (AMD EPYC, Intel Xeon).", "r²SCAN+rVV10 force constants in VASP, 3 runs (97 to 102 atoms): 470 to 972 s each on 16 vCPUs (Intel Xeon).", "r²SCAN+rVV10 elastic constants in VASP, 6 runs (97 to 102 atoms): 795 to 2,296 s each on 16 vCPUs (AMD EPYC, Intel Xeon).", "HSE06 levels in VASP, 4 runs (97 to 102 atoms): 176 to 962 s each on 16 vCPUs (AMD EPYC, Intel Xeon).", "r²SCAN optical spectrum in VASP, 4 runs (97 to 102 atoms): 510 to 892 s each on 16 vCPUs (AMD EPYC, Intel Xeon).", "r²SCAN response to a field in VASP, with no result: 133 s on 16 vCPUs (AMD EPYC)."]}